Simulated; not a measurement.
{"conductor": "RuAl (CsCl type)", "grain_boundary": "asymmetric 52.2° boundary (3 -4 0)/(2 -11 10) (Σ75)", "guest": "C", "series": ["One C atom in each repeat of the asymmetric 52.2° boundary (3 -4 0)/(2 -11 10) (Σ75) of RuAl (CsCl type)"], "method_of_the_energies": "Plane-wave PAW DFT in our DFT code, at 0 K, without vibrations or spin–orbit coupling. The periodic cell has 312 atoms, and two boundaries about 16 Å apart, which an inversion makes alike. r²SCAN relaxed its atoms (to 0.015 eV/Å, on a coarser mesh, and without the program's test for saddles) and its third vector. The energies are single points on a mesh of 16 k-points in the whole zone, in a single layer along the normal, with a Gaussian smearing of 0.15 eV extrapolated to none, and with the search for lower electronic states on. Those in PBEsol and RPBE are on r²SCAN's structures, scaled evenly to each method's own bulk volume. The plane waves fade out smoothly around 540 eV in r²SCAN, 510 eV in PBEsol and 510 eV in RPBE. The segregation energy is the cost of moving the guest to the boundary from the perfect crystal, so a negative one favours the boundary. In the perfect crystal the guest is taken as an added atom, and has the lowest of 2 forms that r²SCAN relaxed, in holes that a learned potential proposed. That cell is fixed, and has 144 sites and 70 k-points. Any of the host's formula units that are gained or lost count at the bulk's energy. The clean boundary has the same cutoffs and k-points.", "method_of_the_resistance": "Landauer transmission at zero bias between two semi-infinite perfect crystals, from plane-wave PAW DFT in our DFT code, in r²SCAN, PBEsol and LAK (the meta-GGA of Lebeda, Aschebrock and Kümmel), all on one structure. The junction's potential comes from a slab of 459 atoms, with about 15 Å or more of each crystal, k-points that span 38 Å or more, a Gaussian smearing of 0.1 eV and no search for lower electronic states. Each crystal's potential comes from a bulk run of its own. The plane waves fade out smoothly around 540 eV in r²SCAN, 510 eV in PBEsol and 570 eV in LAK. The conductance per area, G, is averaged over the electrons' energies at 300 K, with the atoms at rest, and is summed over 50 inequivalent k-points in r²SCAN, on a fixed mesh of 12×8. With G₁ and G₂ the perfect crystals' ballistic conductances, the specific resistance is 1/G − (1/G₁ + 1/G₂)/2, a formula that takes the arriving electrons' directions to be randomised. 1 fΩ m² is 10⁻¹⁵ Ω m². The junction is one boundary of the periodic cell, cut midway to the next on each side, and not relaxed again. The program's second, refined self-consistent run was left out.", "structure_found_by": "The clean boundary is the lowest that r²SCAN relaxed after a search on learned potentials. The learned potential PET-MAD relaxed one C atom in each of 222 of the boundary's holes, which gave 125 unlike sites that lie within 4 Å of its plane and beside a disturbed atom. This series takes that potential's three lowest, and others spread evenly over its ranks. This one was number 65 from the lowest, and r²SCAN relaxed it, with no annealing. The guests repeat with the cell.", "tests": "For three lone O and C atoms at such boundaries in Ru and Cu, finer meshes at the boundary changed the segregation energy by at most 0.025 eV (2.5%). A finer sum over k-points, with 15 Å of each crystal in place of 11, changed the added resistance by at most 3% of itself. Thicker grains weren't tested with a guest. Without one, grains about 1.7 times as thick changed the resistance by 7% in MoSi2, by 4% in Cu and by under 2% in seven other conductors. On 15 ordered grain boundaries in 11 conductors, 25 Å of each crystal in the slab changed the resistance by at most 0.5%. As a second code, SIESTA with TBtrans repeated 21 of our smaller general boundaries and faults in PBEsol, on the same structures and by the same formula. Of those, 9 had guests, and all were drawn at random. Our DFT code's whole resistance differed from SIESTA's by a median 0.9%, and by at most 19%.", "lab_check": "We found no usable measurement of what a known amount of an impurity adds to a boundary's resistance. On elemental metals' clean boundaries this method missed its lab check, as in earlier studies, since real polycrystals resisted up to several times as much. These energies haven't been compared with measurements.", "geometry": {"chosen": "At random, from the boundaries with unlike planes on the two sides that fit a small periodic cell, are turned by over 15° and lie over 10° from a symmetric one, leaving out those near Σ3 to Σ11. It stands for a general boundary, but isn't a draw from a real film's.", "lower grain": {"plane": "(3 -4 0)", "along_x": "[0 0 -1]"}, "upper grain": {"plane": "(2 -11 10)", "along_x": "[-1 -2 -2]"}, "disorientation_deg": 52.2, "that_smallest_equivalent_rotation's_axis_from_the_boundary's_normal_deg": 90, "sigma": 75, "largest_strain_of_either_grain_in_the_plane_percent": 0.0, "r²SCAN_lattice_constants_A": [2.983, 2.983, 2.983]}, "guests_per_nm2": 0.75, "segregation_energy_eV": {"r²SCAN": 0.23, "PBEsol": 0.18, "RPBE": 0.18}, "resistance": {"r²SCAN": {"specific_resistance_fOhm_m2": 1.43, "conductance_per_fOhm_m2": 0.4619, "perfect_crystal's_ballistic_conductance_per_fOhm_m2": {"lower grain": 1.36, "upper grain": 1.36}, "percent_of_channels_reflected": {"lower grain": 66.0, "upper grain": 66.1}, "percent_that_must_reflect_for_want_of_a_channel_at_the_same_wavevector_of_this_cell": {"lower grain": 4.0, "upper grain": 4.0}, "change_in_the_resistance_on_every_other_k_point_percent": -0.4}, "PBEsol": {"specific_resistance_fOhm_m2": 1.36, "conductance_per_fOhm_m2": 0.4769, "perfect_crystal's_ballistic_conductance_per_fOhm_m2": {"lower grain": 1.36, "upper grain": 1.37}, "percent_of_channels_reflected": {"lower grain": 65.0, "upper grain": 65.1}, "percent_that_must_reflect_for_want_of_a_channel_at_the_same_wavevector_of_this_cell": {"lower grain": 4.0, "upper grain": 4.0}, "change_in_the_resistance_on_every_other_k_point_percent": -0.4}, "LAK": {"specific_resistance_fOhm_m2": 1.51, "conductance_per_fOhm_m2": 0.4446, "perfect_crystal's_ballistic_conductance_per_fOhm_m2": {"lower grain": 1.35, "upper grain": 1.36}, "percent_of_channels_reflected": {"lower grain": 67.1, "upper grain": 67.3}, "percent_that_must_reflect_for_want_of_a_channel_at_the_same_wavevector_of_this_cell": {"lower grain": 4.0, "upper grain": 4.0}, "change_in_the_resistance_on_every_other_k_point_percent": 0.3}}, "its_range_across_methods_as_percent_of_their_mean": 10.3, "resistivity_that_one_such_boundary_across_a_line_every_10_nm_would_add_uOhm_cm": {"r²SCAN": 14.3, "PBEsol": 13.6, "LAK": 15.1}, "the_clean_boundary": {"r²SCAN_energy_J_m2": 1.7, "specific_resistance_fOhm_m2": {"r²SCAN": 1.34, "PBEsol": 1.28, "LAK": 1.41}}, "added_resistance": {"fOhm_m2": {"r²SCAN": 0.089, "PBEsol": 0.085, "LAK": 0.099}, "as_percent_of_the_clean": {"r²SCAN": 6.7, "PBEsol": 6.6, "LAK": 7.0}, "agreement": "Every method has the resistance rise.", "fOhm_m2_on_every_other_k_point": {"r²SCAN": 0.094, "PBEsol": 0.086, "LAK": 0.103}}, "the_boundary": {"about": "In r²SCAN, against the perfect crystal with as many atoms. An atom is disturbed if its dozen or so nearest neighbours lie, as a root mean square, over 0.26 Å from their places on either side, where one of the wrong element counts as missing. Those counts, the distances and the holes are of the host's atoms alone. A guest's neighbours reach to 1.25 times its shortest bond to another element, allowing for the atoms' sizes.", "guests": [{"height_over_the_boundary's_plane_A": 0.0, "neighbours_A": [["Ru", 1.97], ["Al", 1.98], ["Ru", 2.01], ["Al", 2.05], ["Al", 2.07], ["Ru", 2.15], ["Ru", 2.39]], "Voronoi_volume_A3": 8.1, "Bader_charge_e": -1.86}], "the_guest_in_the_bulk": {"sort": "an added atom", "neighbours_A": [["Al", 1.93], ["Al", 1.93], ["Ru", 2.02], ["Ru", 2.02], ["Ru", 2.02], ["Ru", 2.02]], "Voronoi_volume_A3": 7.9, "Bader_charge_e": -1.61}, "farthest_that_a_host_atom_moved_A": 0.46, "with_the_guests": {"repeat's_area_A2": 133.5, "excess_volume_A3_per_A2": 0.4, "disturbed_atoms_per_nm2": 36.0, "thickness_of_their_layer_A": 5.3, "change_in_pairs_within_2.78_A_per_nm2": {"Al–Al": 6.7, "Al–Ru": -34.5, "Ru–Ru": 9.7}, "shortest_distances_A": {"Al–Al": {"here": 2.53, "in_the_bulk": 2.98}, "Al–Ru": {"here": 2.31, "in_the_bulk": 2.58}, "Ru–Ru": {"here": 2.37, "in_the_bulk": 2.98}}, "roomiest_hole's_distance_to_its_atoms_A": {"here": 2.24, "in_the_bulk": 1.67}}, "clean": {"repeat's_area_A2": 133.5, "excess_volume_A3_per_A2": 0.36, "disturbed_atoms_per_nm2": 35.2, "thickness_of_their_layer_A": 5.2, "change_in_pairs_within_2.78_A_per_nm2": {"Al–Al": 6.7, "Al–Ru": -33.0, "Ru–Ru": 10.5}, "shortest_distances_A": {"Al–Al": {"here": 2.46, "in_the_bulk": 2.98}, "Al–Ru": {"here": 2.38, "in_the_bulk": 2.58}, "Ru–Ru": {"here": 2.37, "in_the_bulk": 2.98}}, "roomiest_hole's_distance_to_its_atoms_A": {"here": 2.21, "in_the_bulk": 1.67}}}, "structure": {"repeat_in_the_plane_A": [[8.9491, 0.0, 0.0], [-2.983, 14.9152, 0.0]], "lower_crystal": {"fills_the_heights_below_A": -0.149, "vectors_A": [[-2.983, 0.0, 0.0], [0.0, -14.9152, 0.0], [0.0, -4.1763, 0.5966]], "atoms_A": [["Ru", 4.475, 7.458, 0.0], ["Al", 2.983, 9.546, -0.298]]}, "atoms_between_A": [["Ru", 4.472, 7.455, -0.006], ["Ru", -1.492, 7.458, 0.0], ["Ru", 1.494, 7.461, 0.006], ["Al", 5.961, 5.362, 0.246], ["Al", 2.979, 5.36, 0.246], ["Al", 0.001, 5.365, 0.264], ["Ru", 1.486, 3.276, 0.595], ["Ru", 7.455, 3.283, 0.6], ["Ru", 4.468, 3.281, 0.601], ["Al", -0.015, 1.193, 0.903], ["Al", 5.97, 1.199, 0.915], ["Al", 2.979, 1.198, 0.917], ["Ru", 1.491, 14.021, 1.178], ["Ru", 4.468, 14.019, 1.184], ["Ru", -1.492, 14.019, 1.186], ["Al", 0.0, 11.927, 1.468], ["Al", 2.994, 11.931, 1.492], ["Al", 5.962, 11.935, 1.497], ["Ru", -1.495, 9.846, 1.828], ["Ru", 1.501, 9.849, 1.832], ["Ru", 4.489, 9.849, 1.837], ["Al", 0.001, 7.755, 2.085], ["Al", 3.017, 7.758, 2.093], ["Al", 5.958, 7.755, 2.093], ["Ru", 7.435, 5.655, 2.331], ["Ru", 1.515, 5.66, 2.33], ["Ru", 4.477, 5.647, 2.34], ["Al", -0.009, 3.58, 2.692], ["Al", 2.97, 3.566, 2.698], ["Al", 5.963, 3.57, 2.706], ["Ru", 1.455, 1.49, 2.995], ["Ru", 4.473, 1.5, 3.004], ["Ru", 7.447, 1.493, 3.027], ["Al", 0.004, 14.328, 3.264], ["Al", 5.937, 14.31, 3.264], ["Al", 2.968, 14.32, 3.274], ["Ru", 1.477, 12.224, 3.55], ["Ru", -1.474, 12.226, 3.563], ["Ru", 4.475, 12.232, 3.596], ["Al", 0.001, 10.151, 3.938], ["Al", 3.031, 10.159, 3.952], ["Al", 5.971, 10.161, 3.97], ["Ru", 1.534, 8.076, 4.146], ["Ru", -1.493, 8.072, 4.168], ["Ru", 4.506, 8.051, 4.234], ["Al", -0.001, 5.959, 4.287], ["Al", 3.054, 5.953, 4.402], ["Al", 5.921, 5.946, 4.409], ["Ru", 1.465, 3.884, 4.791], ["Ru", 4.459, 3.87, 4.807], ["Ru", 7.45, 3.88, 4.814], ["Al", 2.931, 1.812, 5.051], ["Al", 5.946, 1.819, 5.141], ["Al", -0.031, 1.819, 5.154], ["Ru", -1.531, 14.631, 5.316], ["Ru", 1.464, 14.657, 5.368], ["Ru", 4.438, 14.618, 5.392], ["Al", 2.874, 12.544, 5.579], ["Al", 6.057, 12.524, 5.603], ["Al", 0.023, 12.528, 5.642], ["Ru", 1.533, 10.458, 6.027], ["Ru", -1.462, 10.455, 6.091], ["Ru", 4.528, 10.49, 6.175], ["Al", 0.054, 8.4, 6.184], ["Al", 3.036, 8.382, 6.268], ["Al", 6.036, 8.359, 6.316], ["Ru", 1.461, 6.238, 6.328], ["Ru", 7.52, 6.215, 6.359], ["Ru", 4.518, 6.206, 6.717], ["Al", 2.929, 4.175, 6.849], ["Al", 5.923, 4.116, 6.861], ["Al", 0.01, 4.109, 6.954], ["Al", 2.876, 0.009, 7.255], ["Ru", 4.305, 2.136, 7.306], ["Al", 8.897, 0.041, 7.326], ["Ru", 1.485, 2.114, 7.333], ["Al", 5.889, 0.128, 7.382], ["Ru", 7.398, 2.175, 7.432], ["Ru", 4.434, 12.766, 7.569], ["Ru", -1.467, 12.887, 7.795], ["Ru", 1.503, 12.887, 7.872], ["Al", 0.106, 10.778, 8.103], ["Al", 2.975, 10.747, 8.208], ["Al", 2.668, 6.485, 8.286], ["Al", 0.085, 6.523, 8.303], ["Al", 6.116, 10.723, 8.35], ["Ru", 1.562, 8.67, 8.371], ["Ru", -1.262, 8.605, 8.419], ["Al", 6.398, 6.385, 8.428], ["Ru", 4.606, 8.606, 8.482], ["C", 4.476, 6.724, 9.045], ["Ru", 1.239, 0.393, 9.493], ["Ru", 5.741, 13.234, 9.537], ["Ru", 3.314, 13.911, 9.544], ["Ru", 5.291, 1.784, 9.577], ["Al", 0.773, 14.637, 9.61], ["Ru", 0.246, 3.217, 9.628], ["Al", 2.768, 2.594, 9.629], ["Ru", 4.31, 4.824, 9.666], ["Al", 7.73, 1.131, 9.741], ["Al", 6.759, 3.832, 9.902], ["Al", 1.53, 5.3, 10.367], ["Ru", -0.995, 6.069, 10.398], ["Ru", 3.055, 7.42, 10.501], ["Al", 0.499, 8.139, 10.641], ["Ru", 2.072, 10.198, 10.643], ["Ru", 6.947, 9.045, 10.704], ["Al", 5.595, 6.908, 10.782], ["Al", 4.499, 9.557, 10.905], ["Al", -0.319, 10.944, 11.099], ["Ru", 6.154, 11.567, 11.171], ["Ru", 1.274, 12.897, 11.246], ["Al", 3.687, 12.239, 11.33], ["Al", -1.202, 13.677, 11.444], ["Ru", 3.186, 0.908, 11.656], ["Ru", 5.21, 14.44, 11.657], ["Al", 5.664, 0.221, 11.709], ["Al", 0.712, 1.653, 11.755], ["Al", 4.692, 2.969, 11.874], ["Ru", 7.165, 2.286, 11.918], ["Ru", 2.23, 3.653, 11.993], ["Al", -0.29, 4.325, 12.191], ["Ru", 6.129, 5.024, 12.297], ["Al", 3.636, 5.733, 12.39], ["Ru", 1.13, 6.48, 12.516], ["Al", -1.384, 7.208, 12.679], ["Al", 2.558, 8.6, 12.794], ["Ru", 5.035, 7.888, 12.853], ["Ru", 0.1, 9.254, 12.9], ["Ru", 4.121, 10.628, 13.145], ["Al", 6.599, 9.926, 13.172], ["Al", 1.635, 11.308, 13.221], ["Ru", -0.848, 12.037, 13.327], ["Al", 5.622, 12.708, 13.517], ["Ru", 3.152, 13.422, 13.532], ["Al", 0.683, 14.108, 13.554], ["Ru", -1.82, 14.821, 13.686], ["Al", 7.601, 0.627, 13.901], ["Ru", 5.13, 1.318, 13.904], ["Al", 2.658, 1.986, 13.955], ["Ru", 0.192, 2.676, 14.079], ["Al", 6.648, 3.373, 14.224], ["Ru", 4.155, 4.053, 14.24], ["Al", 1.667, 4.758, 14.345], ["Ru", -0.833, 5.461, 14.488], ["Al", 5.634, 6.127, 14.625], ["Ru", 3.132, 6.872, 14.68], ["Al", 0.625, 7.576, 14.814], ["Ru", 7.088, 8.245, 14.97], ["Ru", 2.119, 9.646, 15.102], ["Al", 4.599, 8.983, 15.119], ["Al", -0.36, 10.339, 15.239], ["Ru", 6.105, 11.045, 15.382], ["Al", 3.617, 11.728, 15.431], ["Ru", 1.135, 12.426, 15.484], ["Al", -1.349, 13.133, 15.618], ["Ru", 5.115, 13.824, 15.758], ["Al", 2.637, 14.515, 15.809]], "upper_crystal": {"fills_the_heights_above_A": 15.858, "vectors_A": [[-8.9491, 0.0, 0.0], [2.983, -14.9152, 0.0], [3.9774, 1.3921, 0.1989]], "atoms_A": [["Ru", 8.106, -1.096, 15.709], ["Al", 5.62, -0.4, 15.809]]}}, "run_times": ["relaxations of the guest in the boundary's holes, on the learned potential PET-MAD (312 atoms): 1,331 s on 32 vCPUs (AMD EPYC).", "r²SCAN relaxation of the boundary with its guest, in our DFT code (312 atoms): 398 s on 32 vCPUs (AMD EPYC 9755).", "r²SCAN single points of the grains' perfect crystals, in our DFT code, 2 runs (2 atoms): 7 to 11 s each on one H200.", "r²SCAN relaxation of the clean boundary, in our DFT code (310 atoms): 16 s on one H200.", "relaxations of the guest in the perfect crystal's holes, on the learned potential PET-MAD (145 atoms): 98 s on 32 vCPUs (AMD EPYC).", "r²SCAN relaxation of the guest in the perfect crystal, in our DFT code, 2 runs (145 atoms): 13 to 14 s each on one H200.", "r²SCAN single point of the perfect supercell, in our DFT code, 2 runs (144 atoms): 10 to 57 s each on one H200.", "r²SCAN single point of the guest in the perfect crystal, in our DFT code (145 atoms): 65 s on one H200.", "PBEsol relaxation of the bulk, in our DFT code (2 atoms): 6 s on 16 vCPUs (AMD EPYC).", "PBEsol single point of the guest in the perfect crystal, in our DFT code (145 atoms): 35 s on one H200.", "PBEsol single point of the perfect supercell, in our DFT code (144 atoms): 30 s on one H200.", "RPBE relaxation of the bulk, in our DFT code (2 atoms): 6 s on 16 vCPUs (AMD EPYC).", "RPBE single point of the guest in the perfect crystal, in our DFT code (145 atoms): 37 s on one H200.", "RPBE single point of the perfect supercell, in our DFT code (144 atoms): 30 s on one H200.", "r²SCAN single point of the bicrystal with its guests, in our DFT code (312 atoms): 167 s on one H100.", "PBEsol single point of the bicrystal with its guests, in our DFT code (312 atoms): 66 s on one H100.", "PBEsol single points of the grains' perfect crystals, in our DFT code (2 atoms): 10 s on one H200.", "RPBE single point of the bicrystal with its guests, in our DFT code (312 atoms): 70 s on one H100.", "RPBE single points of the grains' perfect crystals, in our DFT code (2 atoms): 10 s on one H200.", "r²SCAN single point of the bicrystal, in our DFT code (310 atoms): 264 s on one H100.", "PBEsol single point of the bicrystal, in our DFT code (310 atoms): 63 s on one H200.", "RPBE single point of the bicrystal, in our DFT code (310 atoms): 69 s on one H200.", "r²SCAN transmission in our DFT code (459 atoms): 850 s on one H100.", "PBEsol transmission in our DFT code (459 atoms): 759 s on one H100.", "LAK transmission in our DFT code (459 atoms): 935 s on one H100.", "r²SCAN transmission in our DFT code (458 atoms): 410 s on one H200.", "PBEsol transmission in our DFT code (458 atoms): 364 s on one H200.", "LAK transmission in our DFT code (458 atoms): 441 s on one H200.", "r²SCAN relaxation of the boundary with its guests taken out again, in our DFT code (310 atoms): 20 s on one H100."]}